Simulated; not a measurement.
{"formula": "Rb6InP3S14", "space_group": "C2/c", "property": "point defect", "of": {"defect": "F on S's site", "site": ["S", "8f", 0.075, 0.0473, 0.3519]}, "method": {"name": "HSE06 supercell at one k-point, with the atoms held where r²SCAN+rVV10 left them after a search in PBEsol, and corrected for its size", "program": "VASP 6.6.1, with our DFT code for the band gap and the permittivities, and pydefect 0.10.1 for the correction"}, "notes": ["Only the nearest neighbours are listed, so longer bonds may be left out.", "The remaining notes are on the crystal's structure and ground state.", "The gap in r²SCAN+rVV10 is typically 20 to 30% too narrow, by our tests."], "caution": "Some of these results are doubtful; see the notes after them.", "structure": {"cell": {"a": 19.552, "b": 10.961, "c": 12.952, "beta": 107.24}, "sites": [["Rb", "8f", 0.0932, 0.118, 0.0877], ["Rb", "8f", 0.1171, 0.3183, 0.4891], ["Rb", "8f", 0.215, 0.1143, 0.852], ["In", "4e", 0, 0.632, 0.25], ["P", "4e", 0, 0.943, 0.25], ["P", "8f", 0.1938, 0.4678, 0.8294], ["S", "8f", 0.0435, 0.1756, 0.66], ["S", "8f", 0.0428, 0.4803, 0.1288], ["S", "8f", 0.075, 0.0473, 0.3519], ["S", "8f", 0.1257, 0.3921, 0.239], ["S", "8f", 0.1302, 0.3747, 0.9052], ["S", "8f", 0.2325, 0.3621, 0.7343], ["S", "8f", 0.233, 0.0707, 0.5667]], "relaxed_in": "r²SCAN+rVV10", "starting_structure": "a measured one from the Crystallography Open Database"}, "values": {"host_band_gap_eV": 3.06, "stable_charges": [1, -1], "transition_levels": [{"charges": "+1/-1", "above_valence_band_eV": 2.05, "below_conduction_band_eV": 1.01}]}, "ground_state": {"method": "r²SCAN+rVV10", "program": "our DFT code", "energy_above_hull_meV_per_atom": 0, "magnetic_order": "none"}, "notes_on_the_results": {"notes": ["Charges from +1 to −1 were calculated, in a supercell of 48 atoms whose images lie 11.0 Å apart. There, at one mean-value k-point, away from Γ, VASP relaxed 13 defect structures with PBEsol, and then, with r²SCAN+rVV10, the best at each charge that the defect held. A relaxation stops, often at its first step in the second functional, once it is predicted to gain under 4 meV more in the first or 8 meV in the second, and that gain is counted. One that runs out of steps may have up to 50 meV left. The size correction (after Kumagai and Oba) uses a static permittivity of 6.1 to 8.3 by axis. Of three sites it is on the one that is lowest at a charge of +1, by 0.88 and 1.46 eV in PBEsol. Its other charges were started only there, and on another site its levels may differ. Of the seven sites that S has, only three were calculated.", "VASP then ran HSE06 on three of the defect's structures and on the perfect cell, with the atoms held. Those are the states that were stable in r²SCAN or might become so, and the hybrid hasn't tested any other charge. The valence-band top is the perfect cell's highest level, moved by r²SCAN's step from its k-point to the true top, and the gap of 3.1 eV is HSE06's by our DFT code.", "As the Fermi level rises through the gap, the defect's charge goes from +1 to −1. (+1/−1) lies 2.05 eV above the valence-band top and 1.01 eV below the conduction-band bottom. It takes more than one electron at once (negative U), and there the charge 0 lies 0.20 eV higher.", "Counting from the valence-band top, the study from r²SCAN+rVV10's energies, in the same gap, has (+1/−1) at 1.97 eV.", "At a charge of +1, it has 1 P at 1.64 Å, where S had 1 P at 2.01 Å, and lies 0.6 Å off the site. At a charge of −1, it has 3 Rb at 2.63 to 2.68 Å and 1 P at 2.83 Å, where S had 1 P at 2.01 Å, and lies 1.4 Å off the site.", "HSE06 often makes so wide a gap too narrow, by a few tenths of an eV or, in the widest, by over 2 eV, so levels may lie further from one edge or both than is given, and one just inside the true gap may be missed."], "on_the_method": {"known_error": "Twenty donors' levels were 0.13 eV from measured ones on average, but the eight deeper than 0.1 eV were 0.3 off and the worst 1.2."}}, "run_times": {"this_property": ["Our DFT code, r²SCAN single point, 2 runs (48 atoms): 12 s (15 k-points) and 24 s (30 k-points) on 16 vCPUs (AMD EPYC).", "Our DFT code, r²SCAN single point with band energies, 4 runs (48 atoms): from 16 s (15 k-points, bands at 6 k-points) to 37 s (18 k-points, bands at 4 k-points) on 16 vCPUs, summing to 1.8 min.", "Our DFT code, HSE06 single point with band energies (48 atoms, 4 k-points, bands at 1 k-point): 5.2 min on 32 vCPUs (Intel Xeon).", "Our DFT code, r²SCAN DFPT Γ-point phonons, permittivity and Born charges with their ground state (48 atoms, 15 k-points, further k-points of its own for the field's response): 9.5 min on 16 vCPUs (Intel Xeon).", "pydefect, finite-size charge corrections, 14 runs: 2 to 4 s each on 4 vCPUs, summing to 36 s.", "Its runs, timed or not, include those on the perfect crystal, and the semilocal search for the defect's structures."]}}